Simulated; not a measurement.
{"material": "amorphous Ti₆₉Zr₂₅La₆ oxide", "family": "optical oxide films and glasses", "design": {"base": "Ti", "second": "La", "second_percent": 6, "third": "Zr", "third_percent": 25, "fourth": null, "fourth_percent": 0}, "nominal_atomic_percent": {"La": 2.02, "O": 66.33, "Ti": 23.23, "Zr": 8.42}, "method": "One cell of this glass, which learned potentials quenched from the melt and DFT then relaxed. One cell's values scatter about the glass's. Springs kept the hot anions from pairing. So fast a quench leaves more disorder than a real glass has, and the composition may really crystallise or unmix. VASP then calculated the cells in r²SCAN+rVV10 at one k-point, without spin. A cell counts as relaxed if no force is over 0.15 eV/Å. A learned potential proposes how the ions follow a strain or a field, and directions in which it slides are pinned. That can leave one cell's modulus a fifth too high. The moduli are Voigt's averages, an upper bound. Neighbours are counted within 1.32 times the cation's usual distance to its three nearest anions, and their means are over the cations. The mean bond length averages each kind of bond's median. The formation energy is from the elements' crystals and molecules, whose runs had their own cutoff and k-meshes, with no correction. The electrons' responses are plain r²SCAN's. The spectrum is of independent electrons on a finer mesh, with the empty bands raised by HSE06's shift. Tauc's line is fitted where α is 30,000 to 200,000 per cm, and no gap is given where it ends well below the cells' lowest transitions. The index is at 633 nm, from ε∞ in a finite field, with that spectrum's dispersion.", "check_against_measurements": {"summary": "Against measurements on dense films and bulk glasses of oxides and oxynitrides, this method's mean error, and its root-mean-square error in a change, were: density 1% low and 5% (45 cases); Young's modulus 18% low and 21% (29 cases); index 1% high and 3% (34 cases); dielectric constant κ 3% low and 37% (76 cases); Tauc gap 13% low and 23% (31 cases, and 1 with no value). Over amorphous materials of all sorts, they were 1% high and 2% for 50 bond lengths, and 1% high and 13% for 53 coordination numbers. No formation energy or thermal conductivity was compared.", "properties": {"density": {"bar": "met", "least_change_taken_as_resolved": "12%"}, "Young's modulus": {"bar": "missed, with an error in a change of 21% (23% among films), against a bar of 11% and 64% for predicting no change", "least_change_taken_as_resolved": "26%"}, "refractive index": {"bar": "missed, with an error in a change of 4.1% among films, against a bar of 3.5% and 19% for predicting no change", "least_change_taken_as_resolved": "7%"}, "dielectric constant κ": {"bar": "missed, with an error in a change of 37% (45% among films), against a bar of 15% and 90% for predicting no change", "least_change_taken_as_resolved": "57%"}, "Tauc gap": {"bar": "missed, with an error in a change of 23%, against a bar of 9% and 39% for predicting no change", "least_change_taken_as_resolved": "26%"}, "mean bond length": {"bar": "missed, with an error in a change of 2.7% among films, against a bar of 2% and 22% for predicting no change", "least_change_taken_as_resolved": "4%"}, "mean coordination number": {"bar": "missed, with an error in a change of 13% (15% among films), against a bar of 10% and 69% for predicting no change", "least_change_taken_as_resolved": "17%"}}}, "atoms_in_the_cell": {"La": 2, "O": 65, "Ti": 23, "Zr": 8}, "density_g_per_cm3": 4.581, "youngs_modulus_gpa": 103.758, "mean_coordination": 6.061, "mean_bond_length_angstrom": 2.046, "formation_energy_ev_per_atom": -3.421, "static_dielectric_constant": 30.869, "refractive_index": 2.345, "tauc_gap_ev": 4.138, "bulk_modulus_gpa": 104.224, "shear_modulus_gpa": 38.888, "electronic_dielectric_constant": 5.214, "hse06_gap_between_levels_at_gamma_ev": 4.165, "failures": [], "structure_from_the_learned_potential": {"cubic_cell_side_angstrom": 10.456, "positions_angstrom": {"La": [[3.579, 3.634, 1.422], [0.097, 2.251, 4.168]], "O": [[3.119, 9.849, 7.252], [10.288, 2.095, 8.764], [6.197, 1.431, 6.492], [8.044, 6.246, 5.624], [5.123, 2.184, 3.034], [5.736, 3.499, 5.081], [7.448, 4.199, 7.07], [1.825, 4.962, 7.894], [9.61, 6.727, 2.465], [3.809, 10.371, 4.867], [0.027, 1.182, 1.059], [3.583, 7.908, 10.214], [8.65, 9.867, 4.523], [8.269, 7.888, 7.501], [5.495, 2.631, 8.833], [3.134, 1.98, 7.551], [9.848, 2.75, 6.349], [7.72, 0.804, 9.639], [1.804, 5.513, 0.973], [9.293, 9.172, 1.951], [5.647, 6.864, 7.154], [1.701, 7.019, 3.058], [7.547, 7.742, 3.781], [0.732, 4.015, 2.878], [0.352, 5.337, 5.695], [2.935, 2.751, 9.856], [8.517, 0.158, 7.015], [4.034, 6.811, 2.085], [0.941, 0.69, 5.976], [8.679, 4.159, 4.453], [8.443, 4.504, 2.003], [0.019, 3.784, 0.299], [0.787, 0.025, 3.32], [4.349, 9.425, 2.164], [10.089, 7.896, 5.121], [6.036, 3.863, 1.083], [5.972, 8.202, 9.444], [4.036, 5.213, 9.611], [6.46, 9.24, 6.264], [6.489, 5.366, 3.414], [7.628, 1.809, 1.599], [7.982, 3.439, 9.93], [1.548, 8.894, 1.504], [0.907, 7.507, 9.987], [3.017, 5.447, 5.529], [9.244, 5.626, 7.955], [6.178, 10.221, 3.751], [7.899, 1.693, 4.115], [0.502, 10.063, 8.435], [3.37, 7.372, 7.804], [2.92, 10.407, 10.024], [9.111, 6.189, 0.045], [4.38, 4.11, 7.01], [6.618, 5.72, 9.185], [3.762, 4.714, 3.447], [8.706, 8.56, 9.766], [2.843, 1.311, 2.225], [5.308, 10.415, 8.716], [4.797, 7.524, 4.466], [2.489, 7.751, 5.394], [0.689, 7.575, 7.562], [6.924, 6.722, 1.278], [5.049, 1.188, 0.465], [2.734, 2.448, 4.962], [6.779, 9.222, 1.341]], "Ti": [[4.859, 6.744, 8.938], [8.154, 5.852, 3.653], [4.361, 0.542, 3.208], [1.609, 6.293, 6.549], [3.226, 6.54, 3.975], [5.992, 3.155, 6.993], [9.809, 7.162, 8.893], [1.486, 0.272, 1.585], [7.182, 0.362, 5.432], [8.473, 7.746, 0.975], [9.3, 4.449, 6.252], [2.718, 0.878, 6.099], [7.349, 6.1, 7.496], [0.036, 5.015, 1.631], [10.199, 0.863, 7.436], [3.935, 1.283, 9.079], [8.391, 8.172, 5.53], [3.906, 3.857, 5.051], [2.381, 7.187, 1.144], [9.569, 2.343, 10.331], [7.397, 4.963, 0.394], [3.181, 4.015, 8.47], [6.602, 2.093, 10.33]], "Zr": [[2.025, 8.755, 8.794], [7.875, 0.05, 2.597], [0.254, 8.496, 3.312], [7.286, 9.618, 8.425], [4.294, 8.443, 6.239], [5.783, 7.824, 2.722], [6.887, 3.276, 3.165], [4.892, 9.53, 0.158]]}}, "structure_relaxed_by_dft": {"cubic_cell_side_angstrom": 10.45, "positions_angstrom": {"La": [[3.621, 3.616, 1.401], [0.101, 2.231, 4.187]], "O": [[3.118, 9.853, 7.265], [10.265, 2.075, 8.794], [6.296, 1.447, 6.52], [8.041, 6.258, 5.622], [5.147, 2.176, 3.021], [5.724, 3.498, 5.078], [7.426, 4.221, 7.07], [1.816, 4.966, 7.872], [9.61, 6.72, 2.474], [3.83, 10.357, 4.884], [0.001, 1.178, 1.101], [3.584, 7.899, 10.211], [8.649, 9.865, 4.511], [8.244, 7.869, 7.504], [5.475, 2.658, 8.825], [3.154, 1.982, 7.527], [9.801, 2.73, 6.36], [7.713, 0.823, 9.609], [1.819, 5.477, 0.972], [9.304, 9.162, 1.958], [5.63, 6.863, 7.151], [1.691, 6.974, 3.042], [7.563, 7.747, 3.785], [0.712, 3.992, 2.89], [0.323, 5.317, 5.672], [2.915, 2.743, 9.83], [8.542, 0.091, 6.993], [4.033, 6.82, 2.091], [0.936, 0.698, 5.989], [8.624, 4.154, 4.46], [8.428, 4.517, 2.014], [10.437, 3.779, 0.317], [0.809, 0.013, 3.337], [4.366, 9.426, 2.172], [10.108, 7.888, 5.144], [6.043, 3.871, 1.066], [5.962, 8.212, 9.44], [4.028, 5.214, 9.594], [6.432, 9.251, 6.269], [6.461, 5.398, 3.409], [7.656, 1.83, 1.564], [7.972, 3.453, 9.901], [1.566, 8.885, 1.519], [0.911, 7.49, 10.004], [2.999, 5.446, 5.517], [9.246, 5.62, 7.947], [6.186, 10.208, 3.741], [7.902, 1.681, 4.083], [0.502, 10.047, 8.433], [3.367, 7.37, 7.794], [2.915, 10.393, 10.028], [9.102, 6.183, 0.053], [4.362, 4.115, 6.993], [6.612, 5.739, 9.186], [3.729, 4.703, 3.433], [8.705, 8.558, 9.754], [2.849, 1.302, 2.221], [5.308, 10.427, 8.719], [4.798, 7.517, 4.472], [2.478, 7.751, 5.377], [0.69, 7.561, 7.571], [6.932, 6.725, 1.28], [5.034, 1.21, 0.452], [2.748, 2.425, 4.938], [6.793, 9.217, 1.332]], "Ti": [[4.834, 6.753, 8.946], [8.141, 5.859, 3.642], [4.363, 0.543, 3.217], [1.584, 6.291, 6.512], [3.231, 6.537, 3.968], [5.982, 3.157, 6.988], [9.81, 7.135, 8.892], [1.484, 0.268, 1.599], [7.183, 0.349, 5.395], [8.463, 7.773, 0.967], [9.274, 4.438, 6.258], [2.717, 0.871, 6.097], [7.323, 6.111, 7.48], [0.044, 5.009, 1.646], [10.184, 0.859, 7.449], [3.908, 1.267, 9.069], [8.418, 8.17, 5.547], [3.898, 3.854, 5.039], [2.374, 7.162, 1.132], [9.535, 2.331, 10.358], [7.411, 4.985, 0.365], [3.167, 4.011, 8.449], [6.587, 2.12, 10.303]], "Zr": [[2.02, 8.743, 8.787], [7.885, 0.064, 2.571], [0.281, 8.469, 3.316], [7.268, 9.631, 8.413], [4.308, 8.443, 6.239], [5.794, 7.8, 2.736], [6.902, 3.291, 3.155], [4.891, 9.531, 0.17]]}}, "run_times": ["melt and quench on the learned potential PET-MAD-S 1.6 (with VASP's single points, to correct its pressure), 6 runs (98 to 101 atoms): 7,456 to 11,987 s each on 4 vCPUs (AMD EPYC).", "r²SCAN+rVV10 relaxation in VASP, 6 runs (98 to 101 atoms): 386 to 1,122 s each on 16 vCPUs (AMD EPYC, Intel Xeon).", "r²SCAN response to a field in VASP, 4 runs (98 to 101 atoms): 1,603 to 4,363 s each on 16 vCPUs (AMD EPYC, Intel Xeon).", "r²SCAN+rVV10 force constants in VASP, 4 runs (98 to 101 atoms): 667 to 1,077 s each on 16 vCPUs (AMD EPYC, Intel Xeon).", "r²SCAN+rVV10 elastic constants in VASP, 6 runs (98 to 101 atoms): 1,046 to 3,351 s each on 16 vCPUs (AMD EPYC, Intel Xeon).", "HSE06 levels in VASP, 4 runs (98 to 101 atoms): 231 to 362 s each on 16 vCPUs (AMD EPYC, Intel Xeon).", "r²SCAN optical spectrum in VASP, 4 runs (98 to 101 atoms): 1,080 to 1,427 s each on 16 vCPUs (AMD EPYC)."]}